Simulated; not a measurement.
{"formula": "Ba2ZrS4", "space_group": "I4/mmm", "property": "the gap in a hybrid made for molecules, with unscreened exchange at long range", "method": {"name": "a long-range corrected hybrid, starting from the crystal as relaxed in r²SCAN+rVV10", "program": "dft", "settings": {"hybrid": "CAM-B3LYP"}, "run_in": "CAM-B3LYP", "as_run": ["The DFT code calculated the crystal as relaxed in r²SCAN+rVV10, with no atom moved, in CAM-B3LYP, which has 19% exact exchange at short range and 65% at long range, with parameters fitted to molecules."], "in_general": "CAM-B3LYP (Yanai et al., 2004) and LC-ωPBE (Vydrov and Scuseria, 2006) lack a crystal's screening. Spin–orbit coupling and zero-point motion are left out. Allowing for those, in our tests CAM-B3LYP's gaps were 1 to 3 eV too wide in semiconductors and main-group oxides, and LC-ωPBE's 4 to 5, reaching 5 and 7 with partly filled d shells. CAM-B3LYP was within about 1 eV in alkali halides and alkaline-earth fluorides. The DFT code gives the levels and the moments. Our own scripts find the band edges, taking levels between the k-mesh's points from a like hybrid of shorter range."}, "notes": ["The DFT code calculated the crystal as relaxed in r²SCAN+rVV10, with no atom moved, in CAM-B3LYP, which has 19% exact exchange at short range and 65% at long range, with parameters fitted to molecules."], "values": {"band_gap_by_CAM-B3LYP_in_eV": 4.05}, "structure": {"cell": {"a": 4.959, "c": 15.761}, "sites": [["Ba", "4e", 0, 0, 0.3582], ["Zr", "2a", 0, 0, 0], ["S", "4c", 0, 0.5, 0], ["S", "4e", 0, 0, 0.1636]], "relaxed_in": "r²SCAN+rVV10", "starting_structure": "a calculated one from the Materials Project"}, "notes_on_the_results": {"notes": ["Band gap (CAM-B3LYP): 4.05 eV, indirect, from the zone-boundary point k = (0.5, 0.5, 0) to Γ. The least direct gap is 4.17 eV, at Γ. r²SCAN+rVV10's own gap is 0.89 eV, and its least direct gap is 1.04 eV. Here k is in the reciprocal axes of the conventional cell."]}, "run_times": {"this_calculation": ["CAM-B3LYP single point (7 atoms, 72 k-points): 12 s on 16 vCPUs (AMD EPYC).", "The DFT code, double-range-separated hybrid single point with band energies (7 atoms, 72 k-points, bands at 2 k-points): 21 s on 16 vCPUs (AMD EPYC).", "Together these used 8.8 vCPU-minutes."]}}